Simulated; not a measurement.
{"formula": "CuNb3O8", "space_group": "P2_1/c", "property": "surface energy and band edges", "of": {"face": "(1 0 -1)", "termination": "4 O, with Nb at 0.14 Å beneath it as cut"}, "method": {"name": "r²SCAN on a slab, with HSE06 for the band edges that are marked so", "program": "dft", "known_error": "In our tests on ten faces, ionisation energies were on average 0.4 eV off in HSE06 and 0.8 in r²SCAN, and up to 1.1 and 1.7 too low (MgO), and seven faces' affinities 0.3 and 0.4 eV off on average, and up to 0.9 and 1.2; the surface energy is untested."}, "notes": ["The cut breaks 15.9 Nb–O (1.91 to 2.35 Å) and 5.3 Cu–O (2.11 to 2.37 Å) bonds per nm², for the two new faces together.", "The slab is bare and stoichiometric. A learned potential (PET-OMat) chose its cut and starting positions, from which r²SCAN relaxed it, with its middle held. A reconstruction may have been missed.", "The remaining notes are on the crystal's structure and ground state.", "r²SCAN binds monovalent Cu in oxides too weakly against divalent Cu and the metal, by about 0.1 eV for each Cu atom in our test against measurement. So it makes Cu₂O unstable against CuO and Cu, though the real one is stable.", "r²SCAN puts Cu's and Ag's filled d levels too high, so such a compound's gap is typically 0.8 to 1.5 eV too narrow, and can close."], "caution": "Some of these results are doubtful; see the notes after them.", "values": {"surface_energy_J_per_m2": 0.88, "ionisation_energy_eV": 5.52, "electron_affinity_eV": 4.68, "ionisation_energy_hse06_eV": 6.24, "electron_affinity_hse06_eV": 4.46, "gap_at_face_eV": 0.85, "tensile_surface_stress_averaged_over_directions_N_per_m": -0.7, "outer_atoms_move_out_from_slab_middle_A": {"O": {"least": 0.52, "greatest": 0.94}}}, "structure": {"cell": {"a": 7.523, "b": 5.047, "c": 15.314, "beta": 107.35}, "sites": [["Cu", "4e", 0.2409, 0.244, 0.0801], ["Nb", "4e", 0.0164, 0.7448, 0.1645], ["Nb", "4e", 0.2478, 0.7494, 0.4242], ["Nb", "4e", 0.4911, 0.2378, 0.3324], ["O", "4e", 0.0032, 0.0692, 0.0987], ["O", "4e", 0.0849, 0.581, 0.7844], ["O", "4e", 0.1475, 0.0734, 0.4527], ["O", "4e", 0.2349, 0.6025, 0.1549], ["O", "4e", 0.2782, 0.0781, 0.8452], ["O", "4e", 0.3507, 0.6028, 0.5387], ["O", "4e", 0.416, 0.0724, 0.2182], ["O", "4e", 0.4585, 0.5737, 0.8995]], "relaxed_in": "r²SCAN", "starting_structure": "a calculated one from the Materials Project", "slab": {"atoms": 144, "thickness_A": 22.1, "surface_cell": {"a": 5.05, "b": 14.91, "gamma": 90.0}}}, "ground_state": {"method": "r²SCAN", "program": "dft", "energy_above_hull_meV_per_atom": 18, "magnetic_order": "none"}, "notes_on_the_results": {"notes": ["Relaxing moves O atoms by up to 1.6 Å, so the values are of a face that has rearranged, and may no longer end as it was cut.", "The surface stress isn't converged with thickness: a thinner slab gives -1.0 N/m."]}, "run_times": {"this_property": ["The learned potential PET-OMat, first guess at the structure, which DFT may not use (48 atoms): 13 s on 4 vCPUs (AMD EPYC).", "The learned potential PET-OMat, screening and relaxations of candidate slabs, 4 runs: from 3.3 min (at most 128 atoms, 1 face) to 16 min (at most 200 atoms, 10 faces) on 16 vCPUs, summing to 31 min.", "r²SCAN relaxation in a fixed cell, 6 runs (cell with vacuum): from 31 s (48 atoms, 15 k-points, 7 steps) to 4.2 min (144 atoms, 10 k-points, 7 steps) on 16 vCPUs (AMD EPYC), summing to 12 min.", "r²SCAN single point, 12 runs: from 13 s (48 atoms, 12 k-points, cell with vacuum) to 2.4 min (144 atoms, 12 k-points, cell with vacuum) on 16 vCPUs (AMD EPYC), summing to 11 min.", "r²SCAN single point with band energies, 5 runs: from 15 s (48 atoms, 32 k-points, bands at 1 k-point) to 4.0 min (144 atoms, 12 k-points, bands at 18 k-points, cell with vacuum) on 16 vCPUs (AMD EPYC), summing to 10 min.", "HSE06 single point with band energies (48 atoms, 32 k-points, bands at 2 k-points): 73 s on 32 vCPUs (AMD EPYC).", "HSE06 single point, 3 runs (cell with vacuum): from 1.9 min (48 atoms, 12 k-points) to 12 min (96 atoms, 8 k-points) on 16 vCPUs (AMD EPYC), summing to 18 min.", "Together these used 23 vCPU-hours.", "These runs were for 3 cuts of its faces together."]}}